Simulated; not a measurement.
{"formula": "Mg6Sn2Ge", "space_group": "P-3m1", "property": "orbital make-up of the electronic states", "method": {"name": "r²SCAN, with Löwdin's projections of the states", "program": "our DFT code", "known_error": "In our tests on 61 crystals, our DFT code and VASP agreed within 0.05 eV on a centre and 1 point on a share nine times in ten, but another choice of orbitals often changes a share by 10 to 60% of itself, and typically moves a centre by 0.1 eV, or by 0.3 for an early metal's d and 0.7 for a metal's p."}, "notes": ["Our DFT code projects the states on free atoms' orbitals, made orthogonal by Löwdin's method, and our own script averages over energy, so counts and shares are approximate.", "A shell's centre is the mean energy of the middle 80% of its filled states, over all its element's atoms, and its marks are the means around their 10% and 90% points. Its count includes its share of the bonds, so a formally empty shell has one too.", "Energies are from the valence-band top, and states are counted down to −17 eV. A shell may have gaps between its marks, so its centre is a mean and needn't be a level. Weight in a distant band can pull a mark far out, and the centre too.", "The shares of the highest filled and the lowest empty state are means over any states that are degenerate with them. Those within 0.3 eV can differ, since a flatter band nearby can outweigh that state.", "These states are calculated without spin–orbit coupling, which would split Sn 5p, and could mix or swap the make-up of the band edges.", "The remaining notes are on the crystal's structure and ground state.", "With spin–orbit coupling a gap in r²SCAN is usually too narrow, so it needn't be nearer the real one than the gap without."], "caution": "Some of these results are doubtful; see the notes after them.", "values": {"filled_shells": {"Sn 5s": {"electrons_per_atom": 1.7, "centre_eV": -7.84, "lower_mark_eV": -8.7, "upper_mark_eV": -4.4}, "Sn 5p": {"electrons_per_atom": 4.7, "centre_eV": -2.39, "lower_mark_eV": -4.4, "upper_mark_eV": -0.8}, "Ge 4s": {"electrons_per_atom": 1.7, "centre_eV": -8.88, "lower_mark_eV": -9.6, "upper_mark_eV": -5.5}, "Ge 4p": {"electrons_per_atom": 4.6, "centre_eV": -2.65, "lower_mark_eV": -4.5, "upper_mark_eV": -1.1}}, "shares_within_0.3_eV_of_the_valence_band_top_percent": {"Sn 5p": 81, "Ge 4p": 13, "the rest": 6}, "shares_within_0.3_eV_of_the_conduction_band_bottom_percent": {"Sn 5p": 2, "Ge 4s": 2, "Ge 4p": 1, "the rest": 96}, "shares_of_the_highest_filled_state_percent": {"Sn 5p": 87, "Ge 4p": 10, "the rest": 3}, "shares_of_the_lowest_empty_state_percent": {"Ge 4s": 1, "Sn 5p": 1, "the rest": 97}}, "structure": {"cell": {"a": 4.695, "c": 11.47}, "sites": [["Mg", "2c", 0, 0, 0.24], ["Mg", "2d", "1/3", "2/3", 0.076], ["Mg", "2d", "1/3", "2/3", 0.5848], ["Sn", "2d", "1/3", "2/3", 0.3293], ["Ge", "1a", 0, 0, 0]], "relaxed_in": "r²SCAN", "starting_structure": "a calculated one from the Materials Project"}, "ground_state": {"method": "r²SCAN", "program": "our DFT code", "energy_above_hull_meV_per_atom": 14, "magnetic_order": "none"}, "notes_on_the_results": {"notes": ["The rest of the states lies in shells that aren't named, such as most elements' outer s, or in no orbital, as between the atoms. At the conduction-band bottom it is so large that the named shells are a poor description. Most metals' empty p shells aren't projected on, so their neighbours' counts and shares take in part of that weight.", "The remaining notes are on the crystal's structure and ground state.", "In r²SCAN, a gap as narrow as this crystal's is often half the real one, or less."]}, "run_times": {"this_property": ["Our DFT code, r²SCAN single point with density of states (9 atoms, 147 k-points, 980-point k-mesh for the density of states): 11 s on 16 vCPUs (AMD EPYC)."]}}